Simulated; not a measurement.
{"formula": "LaMgIrGe2", "space_group": "I-4m2", "property": "relaxed structure and formation energy", "method": {"name": "r²SCAN", "program": "dft", "known_error": "On alloys and other crystals with few anions or none in our tests, it missed measured formation enthalpies by 0.05 eV per atom and volumes by 1.5% on average. Its competing phases and elements may have used any of our builds. Put on one zero, their energies agreed within 0.13 meV per atom in nine of ten, but about one magnetic run in fifty ended in another state."}, "notes": ["A learned potential took the relaxation's first steps, and DFT finished it. No distortion of lower symmetry was looked for, except any that an order of spins or orbitals brings, so the crystal may be unstable against one.", "The values with spin–orbit coupling rest on a further run, with no atom moved. All the others leave it out.", "The hull is built from a list of measured and predicted phases of these elements, in the same method. Most of those were relaxed by a learned potential and then loosely by DFT, which in a few left the potential's cell as it was.", "In our tests the cohesive energies of 22 transition metals missed by 0.4 eV per atom on average, and a compound carries its elements' errors in proportion.", "The states at the Fermi level are averaged over about 0.1 eV.", "The formation energy is relative to double hcp La, hcp Mg, fcc Ir and diamond Ge.", "Our list of phases has no other structure of this formula, so none was compared."], "values": {"formation_energy_eV_per_atom": -0.727, "energy_above_hull_meV_per_atom": 50, "cohesive_energy_eV_per_atom": 4.83, "band_gap_eV": 0.0, "states_at_fermi_level_per_eV_per_atom": 0.37, "unenhanced_sommerfeld_coefficient_mJ_per_K2_per_mol_of_atoms": 0.88, "density_g_per_cm3": 8.45, "volume_Å3_per_atom": 19.67, "magnetic_order": "none", "formation_energy_with_spin_orbit_eV_per_atom": -0.725, "band_gap_with_spin_orbit_eV": 0.0, "states_at_fermi_level_with_spin_orbit_per_eV_per_atom": 0.43, "dimensions_of_bonding": 3, "is_polar": false, "nearest_neighbours_Å": {"Ge–Ge": 2.58, "Ir–Ge": 2.58, "Mg–Ge": 2.58, "La–Ge": 3.24}, "neighbours": {"La": "8 Ge at 3.24 Å, 4 Mg at 3.49 Å and 4 Ir at 3.49 Å", "Mg": "4 Ge at 2.58 Å, 4 Ir at 2.97 Å and 4 La at 3.49 Å", "Ir": "4 Ge at 2.58 Å, 4 Mg at 2.97 Å and 4 La at 3.49 Å", "Ge": "1 Ge at 2.58 Å, 2 Mg at 2.58 Å, 2 Ir at 2.58 Å and 4 La at 3.24 Å"}, "lowest_mixture_of_other_formulas": [{"formula": "LaIrGe2", "space_group": "Cmcm", "share_of_atoms": 0.389, "formation_energy_eV_per_atom": -0.896, "structure_is_by_analogy": true}, {"formula": "La4Mg5Ge6", "space_group": "Cmc2_1", "share_of_atoms": 0.257, "formation_energy_eV_per_atom": -0.749}, {"formula": "Mg2IrGe", "space_group": "P6_3/mmc", "share_of_atoms": 0.229, "formation_energy_eV_per_atom": -0.527, "structure_is_from": "OQMD"}, {"formula": "La3Ir4Ge4", "space_group": "Immm", "share_of_atoms": 0.126, "formation_energy_eV_per_atom": -0.922, "structure_is_by_analogy": true}], "energy_above_that_mixture_meV_per_atom": 50}, "structure": {"cell": {"a": 4.202, "c": 11.14}, "sites": [["La", "2a", 0, 0, 0], ["Mg", "2c", 0, 0.5, 0.25], ["Ir", "2d", 0, 0.5, 0.75], ["Ge", "4e", 0, 0, 0.3843]], "relaxed_in": "r²SCAN", "before_relaxation": {"source": "a calculated one from the Alexandria database", "space_group": "I-4m2", "cell": {"a": 4.215, "c": 11.233}, "sites": [["La", "2a", 0, 0, 0], ["Mg", "2c", 0, 0.5, 0.25], ["Ir", "2d", 0, 0.5, 0.75], ["Ge", "4e", 0, 0, 0.3852]]}}, "notes_on_the_results": {"notes": ["No lower state came from starting with parallel or opposed spins."]}, "run_times": {"relaxation_and_ground_state": ["The learned potential PET-MAD, first guess at the structure, which DFT may not use (5 atoms): 14 s on 4 vCPUs (AMD EPYC).", "r²SCAN single point, 10 runs: from 7 s (5 atoms, 400 k-points, light settings) to 21 s (10 atoms, 200 k-points, spin-polarised, light settings) on 4 vCPUs (AMD EPYC), summing to 2.1 min.", "r²SCAN single point (10 atoms, 288 k-points, spin-polarised, light settings): 13 s on 16 vCPUs (AMD EPYC).", "r²SCAN relaxation (5 atoms, 400 k-points, 5 steps): 13 s on 4 vCPUs (AMD EPYC).", "r²SCAN single point with band energies (5 atoms, 512 k-points, bands at 187 k-points): 19 s on 4 vCPUs (AMD EPYC).", "r²SCAN single point with density of states (5 atoms, 243 k-points, 1,944-point k-mesh for the density of states): 15 s on 4 vCPUs (AMD EPYC).", "r²SCAN+SOC single point with density of states (5 atoms, 243 k-points, 1,944-point k-mesh for the density of states): 16 s on 16 vCPUs (AMD EPYC).", "Together these used 20 vCPU-minutes."]}}